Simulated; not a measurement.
{"formula": "ThIBr3", "space_group": "C2/m", "property": "spin–orbit splittings at the band edges", "method": {"name": "r²SCAN with spin–orbit coupling", "program": "dft", "known_error": "In our tests on 11 semiconductors with no atom heavier than tellurium, r²SCAN's split-off energies were typically 5% under the measured ones (in Carrier and Wei, arXiv:cond-mat/0403409), while its gaps are usually too narrow, and its spin splittings have had only one test against measurement (Sakano et al., arXiv:1205.3005)."}, "notes": ["The bands, and so the gap, were made self-consistent with spin–orbit coupling, with no atom moved.", "The crystal has an inversion, which with time reversal keeps every level twofold, so no band's spins are split.", "Coordinates of k are in the reciprocal axes of the conventional cell.", "The remaining notes are on the crystal's structure and ground state.", "The gap of a halide in r²SCAN+rVV10 is typically 25 to 35% too narrow, by our tests.", "With spin–orbit coupling a gap in r²SCAN+rVV10 is usually too narrow, so it needn't be nearer the real one than the gap without."], "structure": {"cell": {"a": 11.595, "b": 8.987, "c": 7.436, "beta": 96.93}, "sites": [["Th", "4i", 0.2016, 0, 0.4307], ["I", "4i", 0.0643, 0, 0.7699], ["Br", "4i", 0.3362, 0, 0.1558], ["Br", "8j", 0.1358, 0.3096, 0.3368]], "relaxed_in": "r²SCAN+rVV10", "starting_structure": "a calculated one, made by putting other elements into a structure from the Materials Project or the Crystallography Open Database and relaxing it with the learned potential PET-OMat"}, "values": {"r²SCAN_gap_without_the_coupling_eV": 3.19, "r²SCAN_gap_with_the_coupling_eV": 3.05, "valence_top_at": "zone-boundary point k = (0, 0, 0.5)", "conduction_bottom_at": "zone-boundary point k = (1, 0, −0.5)", "valence_spin_splitting_meV": 0, "valence_spin_splitting_coefficient_α_eV_Å": 0, "conduction_spin_splitting_meV": 0, "conduction_spin_splitting_coefficient_α_eV_Å": 0}, "ground_state": {"method": "r²SCAN+rVV10", "program": "dft", "energy_above_hull_meV_per_atom": 41, "magnetic_order": "none"}, "notes_on_the_results": {"notes": ["Without the coupling, neither edge is a threefold level that lies clear of the other bands, so no split-off energy is given."]}, "run_times": {"this_property": ["r²SCAN single point, 2 runs (10 atoms): 9 s (24 k-points) and 26 s (5×5×5 k-mesh) on 4 vCPUs (Intel Xeon).", "r²SCAN single point with band energies (10 atoms, 24 k-points, bands at 63 k-points): 10 s on 16 vCPUs (Intel Xeon).", "r²SCAN single point with band energies (10 atoms, 24 k-points, bands at 25 k-points): 18 s on 4 vCPUs (Intel Xeon).", "r²SCAN+SOC single point with band energies (10 atoms, 24 k-points, with a search for the band edges over many further k-points): 9 s on 16 vCPUs (AMD EPYC).", "Together these used 8.6 vCPU-minutes."]}}